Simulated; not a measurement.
{"formula": "YAgAu6", "space_group": "C2/m", "property": "Bader charges", "method": {"name": "r²SCAN, with Bader's analysis of the density", "program": "our DFT code", "known_error": "In our tests on over 100 crystals, our DFT code's and VASP's mean charges of an element differed by 0.01 e in the median, and by about 0.3 e at most, in perchlorates, where our DFT code's match a calculation with all the electrons."}, "notes": ["Sites are numbered by element in the order of the structure's list, and are given only where an element's atoms differ by 0.05 e or more.", "A Bader charge is not an oxidation state: in a salt it's usually smaller, and in an alloy it also counts how the atoms share the space.", "Our own script averages the atoms' charges, and gives any maximum of the density on a bond between two like atoms of a non-metal or metalloid to those atoms.", "Electrons between the atoms, as in an electride, count as an atom's unless the density has a maximum there.", "The values leave out spin–orbit coupling."], "structure": {"cell": {"a": 9.225, "b": 4.299, "c": 8.506, "beta": 117.75}, "sites": [["Y", "2a", 0, 0, 0], ["Ag", "2c", 0, 0, 0.5], ["Au", "4i", 0.2475, 0, 0.383], ["Au", "4i", 0.2482, 0, 0.8631], ["Au", "4i", 0.4935, 0, 0.2513]], "relaxed_in": "r²SCAN", "starting_structure": "a calculated one from the Alexandria database"}, "values": {"mean_charges_e": {"Y": 1.86, "Ag": 0.28, "Au": -0.36}, "charges_of_unlike_sites_e": {"Au1": -0.25, "Au2": -0.49, "Au3": -0.33}, "mean_basin_volumes_Å3": {"Y": 13.4, "Ag": 15.8, "Au": 20.0}}, "ground_state": {"method": "r²SCAN", "program": "our DFT code", "energy_above_hull_meV_per_atom": 29, "magnetic_order": "none"}, "run_times": {"this_property": ["Our DFT code, r²SCAN single point with Bader charges (8 atoms, 576 k-points): 13 s on 16 vCPUs (AMD EPYC)."]}}